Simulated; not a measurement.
{"formula": "Cr4OF11", "space_group": "P1", "property": "refractive index and optical absorption", "method": {"name": "r²SCAN+U by independent particles, moved to HSE06's gap, without excitons, local fields, phonons or spin–orbit coupling", "program": "dft", "known_error": "We have no test on magnets, and in our tests on 54 other crystals with direct gaps over 1.2 eV, it missed the refractive index measured below the gap by 3% on average."}, "notes": ["The onsets share the error of HSE06's gap. In our tests on 44 magnetic insulators of 3d metals, HSE06 missed the measured gap, mostly an edge of absorption, by 0.7 eV on average, and was usually too wide.", "The remaining notes are on the crystal's structure and ground state.", "In our tests on five chlorides and bromides, the gap in r²SCAN with a U was up to 1.5 eV too narrow. We have tested no fluoride, whose gap may be several eV too narrow.", "r²SCAN+U can choose the wrong magnetic order, or give one to a crystal that really has none."], "caution": "Some of these results are doubtful; see the notes after them.", "structure": {"cell": {"a": 4.826, "b": 4.827, "c": 9.21, "alpha": 92.79, "beta": 97.98, "gamma": 119.28}, "sites": [["Cr", "1a", 0, 0, 0], ["Cr", "1a", 0.2153, 0.5474, 0.7723], ["Cr", "1a", 0.4966, 0.4816, 0.5092], ["Cr", "1a", 0.7699, 0.4027, 0.2493], ["O", "1a", 0.9629, 0.2666, 0.8805], ["F", "1a", 0.0273, 0.6979, 0.1277], ["F", "1a", 0.1396, 0.4463, 0.3752], ["F", "1a", 0.2172, 0.2308, 0.6392], ["F", "1a", 0.2547, 0.9125, 0.8834], ["F", "1a", 0.3833, 0.332, 0.1234], ["F", "1a", 0.4881, 0.8055, 0.6341], ["F", "1a", 0.5001, 0.1519, 0.383], ["F", "1a", 0.6134, 0.6348, 0.8908], ["F", "1a", 0.7479, 0.0544, 0.1294], ["F", "1a", 0.7757, 0.7307, 0.3791], ["F", "1a", 0.8556, 0.5162, 0.6417]], "relaxed_in": "r²SCAN+U (U = 1 eV on Cr)", "starting_structure": "a calculated one from the Alexandria database"}, "values": {"refractive_index_at_long_wavelengths": 1.74, "electronic_permittivity": 3.03, "refractive_index_at_589_nm": 1.81, "refractive_index_at_589_nm_by_polarisation": {"at 57° from a": 1.65, "at 33° from a": 1.69, "at 40° from c": 2.06}, "birefringence_at_long_wavelengths": 0.296, "birefringence_at_589_nm": 0.416, "abbe_number": null, "onset_of_direct_absorption_at_1_per_μm_eV": 2.75, "onset_above_band_gap_eV": 0.03, "onset_of_direct_absorption_at_10_per_μm_eV": 3.18, "direct_absorption_at_589_nm_per_μm": 0, "efficiency_of_an_ideal_solar_cell_0.5_μm_thick_by_direct_absorption_percent": 3.5}, "ground_state": {"method": "r²SCAN+U", "program": "dft", "energy_above_hull_meV_per_atom": 61, "magnetic_order": "antiferromagnetic"}, "notes_on_the_results": {"notes": ["Every transition is moved up by 1.65 eV, which makes the least direct gap 2.75 eV, as in HSE06. The band gap in HSE06 is 2.72 eV, and without phonons nothing is absorbed between the two.", "The transition across r²SCAN+U's least direct gap is forbidden or nearly so: its Kane energy 2|p|²/m is under 0.01 eV. No transition at that point up to 3.0 eV higher has a mean Kane energy of 1 eV.", "Some polarisation reaches 1 per μm at 2.75 eV, but from 2.80 to 3.11 eV none does, and only at 4.85 eV do they all. The first polarisation lies at 14° from b and the last at 47° from b, 35° apart. In between, the strongest absorption falls back to 0.00 per μm, at 2.94 eV.", "Up to 10 eV, the mean ε₂, smoothed by 0.1 eV, has peaks of 2.9 at 3.4 eV and 1.1 at 6.0 eV.", "The mean index rises by 0.0782 from 656 to 486 nm, for an Abbe number of 10.4, which doesn't count, since the crystal absorbs at or near those wavelengths.", "Sunlight (AM1.5G) offers 3.8 mA/cm² above the band gap of 2.72 eV, of which a film 500 nm thick on a mirror, with no reflection at its front, absorbs 1.6. With only the radiative loss of a perfect absorber with that gap, a film's efficiency would be 3.5%. That is as uncertain as the absorption near the edge.", "The shift exceeds the gap that it corrects, so the strength of the absorption near the edge is uncertain. Where that absorption is strong, the index is uncertain too, even at long wavelengths. In a magnet one shift for all transitions is crude, and those within an ion's own shell, which colour many such crystals, are missing.", "A weaker band lies below the main absorption, and the onset at 1 per μm may be either's.", "The remaining notes are on the crystal's structure and ground state.", "Another structure of this formula, one from the Materials Project in space group C2, lies 35 meV per atom below the crystal."]}, "run_times": {"this_property": ["HSE06 single point with band energies (32 atoms, 30 k-points, bands at 7 k-points, spin-polarised): 80 s on 16 vCPUs (AMD EPYC).", "r²SCAN+U single point with independent-particle optics (32 atoms, 120 k-points, 30-point k-mesh for the optics, 264 bands, k·p interpolation between the k-points, spin-polarised): 2.4 min on 16 vCPUs (Intel Xeon).", "r²SCAN+U single point with independent-particle optics (32 atoms, 120 k-points, 1 k-point for the optics, 80 empty bands, spin-polarised): 77 s on 16 vCPUs (AMD EPYC).", "Together these used 80 vCPU-minutes."]}}